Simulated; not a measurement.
{"material": "amorphous SiO₂/largely crystalline HfO₂ with an oxide layer of 75% Dy and 25% Ti", "family": "dipole layers between amorphous silica and largely crystalline hafnia", "design": {"dopant": "Dy", "codopant": "Ti", "share": 25}, "added_cations_1e14_per_cm2": {"Dy": 5.44, "Ti": 1.81}, "method": "Learned potentials made this structure. NEP89 quenched the two films, and PET-MAD relaxed them, and then, with every mass set to 25 u, melted the middle of the stack at 5000 K, held it at 3200 K for 4.5 ps, cooled it to 1400 K in 9 ps and then to 100 K, and relaxed it. r²SCAN in our DFT code at 500 eV (PAW, Γ point, dipole correction) then relaxed it for up to 12 steps, towards 0.12 eV/Å. Atoms tagged 0 stayed where the potentials put them, and those tagged 2 moved as one body. The undoped stacks' and crystalline oxides' values were calculated beforehand in our DFT code, with the same PAW files. A threshold shift is the vacuum step of a blank, which is the same stack with a layer of HfO₂, less this stack's. The learned potential is poor for open 4f shells, so it melted Y in place of Dy, and only the DFT relaxation tells the two apart. There Dy is trivalent, with its 4f electrons held in the core, so their levels are left out of the gap.", "check_against_measurements": "This method missed its check: for six elements, differences between mean shifts were 0.32 V off, where 0.25 was allowed and predicting no change gives 0.44. That supports a large change's direction, and not its size. The other quantities are unchecked. Measured with Dy alone, in other stacks: about −0.25 V from a 1 nm cap, of which an unknown share reached the interface (Van Elshocht et al., Journal of Vacuum Science and Technology B 27, 209, 2009). Measured with Ti alone, in other stacks: about +0.25 V for 1 nm of its oxide (Maeng et al., Applied Physics Letters 96, 082905, 2010).", "limits": "There is no silicon channel, gate metal or fixed charge, and the layer was put at the interface by hand. The potentials have no explicit long-range electrostatics. PET-MAD's energies favour large dipoles more than r²SCAN's do, so it probably exaggerates differences between layers. The slab's free faces can set its gap. The melt's height is fixed by an assumed volume for each oxide, which the added thickness mostly repeats.", "note": "This is one small glass. Its step scatters from glass to glass by 0.6 to 1.2 V, depending on the layer, so only the mean of many is a prediction. A state's shares are as our DFT code divides it among the atoms, and another division would give other shares.", "caution": "Some of these results are doubtful; see the notes after them.", "zero_of_the_shifts": "The blank only adds HfO₂ to HfO₂, which should shift nothing, yet its vacuum step lies 0.26 ± 0.05 V from that of the stack with no layer, for an unknown cause. So the zero of these shifts is unsure by about that much, and those from the blank were mostly more negative than the measured ones. This layer's mean shift is negative from the blank and positive from the stack with no layer, so the calculation doesn't show which way it moves a threshold.", "threshold_shift_of_all_cells_V": {"mean": -0.188, "standard_error": 0.069, "cells": 127, "mean_from_the_stack_with_no_layer": 0.077}, "r2SCAN": {"vacuum_step_hafnia_less_silica_eV": -1.426, "slab_gap_eV": 3.653, "highest_filled_state_shares": {"O": 0.95, "Si": 0.04, "Hf": 0.0, "Dy": 0.01, "Ti": 0.0}, "lowest_empty_state_shares": {"O": 0.22, "Si": 0.0, "Hf": 0.05, "Dy": 0.02, "Ti": 0.7}, "threshold_shift_V": -0.264, "largest_force_left_eV_per_angstrom": 0.084, "dopants": {"Dy": {"effective_coordination_number": 5.2, "oxygen_bond_angstrom": 2.253, "share_of_its_oxygens_on_Si": 0.54, "share_of_its_oxygens_on_Hf": 0.61}, "Ti": {"effective_coordination_number": 4.14, "oxygen_bond_angstrom": 1.856, "share_of_its_oxygens_on_Si": 0.44, "share_of_its_oxygens_on_Hf": 0.33}}, "Si_O_Si_bridges": 38, "oxygens_on_one_Si": 20, "O_O_bonds": 0}, "structure_from_the_learned_potentials": {"cell_angstrom": [10.5, 10.5, 29.0], "elements": "O O O O O O O O O Si O O Si Si O Si Si Si O O O O O O O Si O O O O O Si O O O O O O O O O O Si Si Si O Si O O O Si O O O Si Si O O Si Si Si O Si O Si Si O O Si O Si Si O Hf O O O O O O O Hf Hf O O O Hf Hf O Hf O O O Hf Hf O Hf O O O Hf O O O O O O Hf O O O O Hf O O Hf O Hf Hf O O O O Hf O Hf O O O O O Hf O Hf Hf O Hf Hf O Hf O Hf O O O Dy O Dy Ti O Dy Dy Dy O O O Ti O Dy O O O O O O", "tags": "100100010010101110101101110110001101111000110010000000101110111110110000222121121221112121122211111112121211212221111122122112111222221221222122111111111111111111111", "positions_angstrom": [[2.746, 9.623, 9.302], [7.977, 2.748, 6.801], [0.426, 9.484, 7.383], [10.124, 6.156, 13.613], [2.584, 2.646, 5.674], [4.185, 0.449, 6.135], [9.515, 9.741, 5.197], [1.845, 5.838, 9.89], [2.039, 4.202, 7.7], [7.746, 1.691, 7.997], [10.056, 8.319, 12.003], [6.371, 1.012, 7.54], [2.523, 0.725, 9.36], [0.568, 9.525, 5.757], [4.356, 1.686, 14.026], [5.289, 4.929, 9.583], [1.906, 5.576, 11.49], [9.56, 9.828, 8.171], [4.827, 8.498, 10.483], [1.297, 8.131, 5.26], [8.337, 6.077, 10.112], [0.604, 4.737, 11.756], [8.597, 4.931, 5.56], [7.573, 7.938, 11.418], [7.112, 1.984, 9.539], [2.732, 4.473, 16.67], [0.085, 3.268, 6.172], [2.876, 3.394, 15.472], [5.755, 5.908, 10.817], [8.351, 9.051, 7.416], [9.152, 0.88, 8.001], [5.559, 10.349, 6.793], [0.965, 8.385, 14.238], [7.951, 5.072, 12.283], [2.138, 6.81, 7.435], [9.968, 2.554, 11.845], [9.497, 9.231, 9.662], [5.746, 1.519, 11.805], [2.121, 2.556, 12.626], [9.245, 4.48, 8.143], [2.243, 1.184, 7.826], [7.773, 6.522, 7.511], [7.278, 6.323, 11.448], [0.413, 7.469, 13.052], [9.147, 3.828, 6.635], [1.614, 5.299, 5.377], [5.299, 0.634, 13.179], [8.038, 7.598, 5.174], [1.598, 0.23, 5.424], [6.657, 4.666, 8.77], [1.607, 3.85, 6.181], [4.051, 5.562, 8.693], [10.165, 6.702, 6.54], [6.602, 9.758, 5.653], [5.625, 1.956, 10.251], [1.216, 6.734, 6.1], [1.533, 1.235, 10.502], [4.884, 3.396, 10.096], [4.374, 9.486, 9.398], [2.69, 1.112, 6.256], [5.579, 6.006, 14.52], [1.834, 7.054, 12.24], [8.827, 8.967, 11.167], [5.233, 4.468, 14.123], [0.879, 1.764, 12.013], [8.066, 5.465, 8.691], [4.368, 0.831, 9.67], [8.35, 10.384, 11.682], [8.619, 6.443, 6.138], [5.19, 9.317, 8.025], [2.451, 5.576, 8.448], [8.099, 9.102, 5.804], [5.648, 4.002, 22.009], [4.178, 7.502, 23.396], [2.882, 2.256, 23.771], [1.837, 5.726, 20.099], [5.325, 9.252, 23.822], [6.905, 5.778, 20.151], [4.146, 4.69, 17.427], [8.177, 4.004, 21.819], [9.405, 5.603, 19.775], [6.764, 5.752, 22.3], [1.514, 2.255, 22.296], [4.288, 2.351, 19.412], [9.748, 3.92, 17.626], [6.231, 6.73, 13.186], [1.515, 9.254, 22.294], [3.229, 4.02, 19.692], [0.076, 2.252, 23.823], [3.304, 0.691, 19.806], [4.363, 5.754, 19.728], [2.883, 9.257, 23.769], [2.881, 5.758, 23.77], [4.178, 0.502, 23.399], [8.198, 3.996, 19.631], [6.441, 5.868, 15.922], [5.748, 5.857, 18.102], [2.575, 10.07, 15.308], [5.385, 10.304, 16.625], [7.047, 4.319, 18.036], [5.95, 9.201, 18.264], [2.928, 7.504, 21.812], [1.925, 9.253, 20.218], [5.323, 5.752, 23.821], [8.933, 0.247, 15.231], [8.132, 5.755, 23.775], [7.025, 2.226, 20.184], [0.519, 10.392, 15.127], [0.398, 4.005, 22.01], [7.258, 9.278, 20.117], [0.399, 7.504, 22.009], [0.076, 9.254, 23.822], [9.429, 7.504, 23.402], [7.062, 2.254, 16.152], [10.096, 0.374, 18.794], [3.584, 3.515, 13.55], [9.468, 2.445, 19.704], [0.799, 9.351, 18.461], [4.177, 4.001, 23.4], [8.178, 0.504, 21.817], [9.97, 7.932, 18.944], [8.134, 2.256, 23.776], [8.179, 7.503, 21.817], [0.427, 2.265, 18.227], [2.395, 0.405, 18.096], [6.765, 2.254, 22.301], [4.502, 9.486, 19.667], [7.514, 0.09, 17.903], [4.607, 7.633, 17.908], [2.928, 0.504, 21.813], [5.65, 0.504, 22.009], [9.43, 0.502, 23.4], [0.399, 0.504, 22.005], [1.513, 5.755, 22.296], [3.333, 7.578, 19.659], [5.324, 2.253, 23.826], [6.766, 9.253, 22.299], [8.264, 0.717, 19.694], [5.652, 7.503, 22.008], [9.428, 4.003, 23.403], [8.134, 9.256, 23.774], [8.28, 7.335, 19.768], [2.925, 4.004, 21.815], [0.075, 5.754, 23.824], [6.646, 0.527, 14.081], [8.047, 4.131, 16.049], [4.58, 9.756, 12.919], [2.517, 7.871, 15.846], [9.587, 4.518, 12.798], [1.821, 5.739, 16.326], [3.546, 1.115, 16.162], [8.64, 1.294, 13.182], [0.523, 5.904, 18.362], [4.191, 6.906, 14.688], [7.122, 7.496, 18.126], [9.053, 3.469, 14.209], [7.208, 0.56, 15.986], [1.941, 3.782, 18.001], [4.378, 7.698, 12.414], [1.757, 2.275, 20.102], [0.499, 8.992, 16.575], [0.424, 0.631, 13.141], [0.751, 1.486, 16.388], [2.058, 7.638, 18.154], [3.289, 5.017, 12.123]]}, "structure_after_r2SCAN": {"cell_angstrom": [10.5, 10.5, 29.0], "elements": "O O O O O O O O O Si O O Si Si O Si Si Si O O O O O O O Si O O O O O Si O O O O O O O O O O Si Si Si O Si O O O Si O O O Si Si O O Si Si Si O Si O Si Si O O Si O Si Si O Hf O O O O O O O Hf Hf O O O Hf Hf O Hf O O O Hf Hf O Hf O O O Hf O O O O O O Hf O O O O Hf O O Hf O Hf Hf O O O O Hf O Hf O O O O O Hf O Hf Hf O Hf Hf O Hf O Hf O O O Dy O Dy Ti O Dy Dy Dy O O O Ti O Dy O O O O O O", "tags": "100100010010101110101101110110001101111000110010000000101110111110110000222121121221112121122211111112121211212221111122122112111222221221222122111111111111111111111", "positions_angstrom": [[2.852, 9.684, 9.4], [7.977, 2.748, 6.801], [0.426, 9.484, 7.383], [10.255, 6.488, 13.572], [2.584, 2.646, 5.674], [4.185, 0.449, 6.135], [9.515, 9.741, 5.197], [1.824, 5.842, 9.884], [2.039, 4.202, 7.7], [7.746, 1.691, 7.997], [10.228, 8.667, 12.055], [6.371, 1.012, 7.54], [2.589, 0.784, 9.344], [0.568, 9.525, 5.757], [4.58, 1.943, 13.965], [5.32, 5.016, 9.6], [2.087, 5.78, 11.48], [9.56, 9.828, 8.171], [5.113, 8.833, 10.58], [1.297, 8.131, 5.26], [8.374, 6.081, 10.103], [0.95, 4.867, 12.045], [8.597, 4.931, 5.56], [7.79, 8.046, 11.369], [7.134, 2.059, 9.511], [3.001, 4.896, 16.481], [0.085, 3.268, 6.172], [3.115, 3.78, 15.306], [5.837, 6.072, 10.742], [8.351, 9.051, 7.416], [9.152, 0.88, 8.001], [5.559, 10.349, 6.793], [1.316, 8.667, 14.134], [8.068, 5.251, 12.34], [2.138, 6.81, 7.435], [10.155, 2.802, 11.716], [9.602, 9.271, 9.656], [5.811, 1.551, 11.74], [2.397, 2.73, 12.466], [9.245, 4.48, 8.143], [2.243, 1.184, 7.826], [7.773, 6.522, 7.511], [7.358, 6.464, 11.454], [0.615, 7.758, 13.019], [9.147, 3.828, 6.635], [1.614, 5.299, 5.377], [5.448, 0.782, 13.176], [8.038, 7.598, 5.174], [1.598, 0.23, 5.424], [6.657, 4.666, 8.77], [1.607, 3.85, 6.181], [4.051, 5.562, 8.693], [10.165, 6.702, 6.54], [6.602, 9.758, 5.653], [5.661, 2.052, 10.226], [1.216, 6.734, 6.1], [1.627, 1.375, 10.447], [4.927, 3.5, 10.185], [4.489, 9.628, 9.427], [2.69, 1.112, 6.256], [5.803, 6.23, 14.39], [1.975, 7.302, 12.108], [8.961, 9.14, 11.167], [5.472, 4.688, 14.018], [1.069, 2.02, 11.912], [8.066, 5.465, 8.691], [4.418, 0.958, 9.592], [8.456, 10.579, 11.597], [8.619, 6.443, 6.138], [5.19, 9.317, 8.025], [2.451, 5.576, 8.448], [8.099, 9.102, 5.804], [6.029, 4.456, 21.816], [4.559, 7.956, 23.204], [3.264, 2.709, 23.579], [2.196, 6.185, 19.89], [5.706, 9.706, 23.629], [7.258, 6.221, 19.958], [4.416, 5.152, 17.228], [8.559, 4.458, 21.626], [9.743, 6.055, 19.596], [7.146, 6.206, 22.107], [1.895, 2.709, 22.104], [4.604, 2.784, 19.161], [10.021, 4.344, 17.508], [6.371, 6.936, 13.014], [1.896, 9.708, 22.102], [3.566, 4.462, 19.483], [0.457, 2.706, 23.63], [3.634, 1.134, 19.621], [4.719, 6.172, 19.543], [3.265, 9.711, 23.576], [3.263, 6.212, 23.578], [4.559, 0.956, 23.206], [8.565, 4.436, 19.422], [6.74, 6.199, 15.737], [6.08, 6.275, 17.911], [2.809, 10.484, 15.262], [5.628, 10.744, 16.528], [7.335, 4.707, 17.868], [6.271, 9.62, 18.099], [3.309, 7.958, 21.619], [2.275, 9.691, 20.029], [5.704, 6.205, 23.629], [9.173, 0.584, 15.086], [8.514, 6.209, 23.583], [7.368, 2.685, 19.995], [0.768, 10.763, 15.029], [0.779, 4.459, 21.817], [7.583, 9.708, 19.934], [0.78, 7.958, 21.816], [0.458, 9.708, 23.629], [9.81, 7.958, 23.209], [7.369, 2.652, 15.928], [10.4, 0.784, 18.663], [3.822, 3.755, 13.4], [9.814, 2.865, 19.56], [1.112, 9.78, 18.291], [4.558, 4.455, 23.207], [8.559, 0.958, 21.625], [10.323, 8.365, 18.823], [8.516, 2.71, 23.584], [8.561, 7.957, 21.625], [0.752, 2.67, 18.085], [2.626, 0.897, 17.959], [7.147, 2.708, 22.109], [4.822, 9.932, 19.479], [7.81, 0.528, 17.738], [4.933, 8.056, 17.742], [3.309, 0.958, 21.62], [6.031, 0.958, 21.817], [9.812, 0.956, 23.208], [0.78, 0.958, 21.813], [1.894, 6.209, 22.103], [3.666, 7.997, 19.469], [5.706, 2.707, 23.634], [7.147, 9.707, 22.106], [8.583, 1.158, 19.518], [6.033, 7.957, 21.816], [9.809, 4.457, 23.211], [8.515, 9.71, 23.582], [8.61, 7.777, 19.576], [3.307, 4.458, 21.622], [0.456, 6.208, 23.632], [6.852, 0.752, 13.993], [8.371, 4.524, 15.913], [4.698, 9.895, 13.073], [2.845, 8.278, 15.711], [9.773, 4.787, 12.788], [2.068, 6.15, 16.15], [3.818, 1.537, 16.085], [8.839, 1.531, 13.033], [0.841, 6.361, 18.178], [4.429, 7.129, 14.598], [7.455, 7.916, 17.916], [9.407, 3.702, 14.157], [7.482, 0.946, 15.843], [2.238, 4.2, 17.819], [4.456, 7.883, 12.359], [2.111, 2.724, 19.939], [0.725, 9.351, 16.438], [0.6, 0.911, 13.047], [0.963, 1.885, 16.243], [2.39, 8.086, 17.962], [3.541, 5.331, 12.035]]}, "notes_on_the_results": {"known_limit": "Where our DFT code holds a lanthanide's 4f shell in the core, it uses pslibrary's PAW files with an added f projector. That projector was set by agreement with VASP, so a repeat in VASP isn't wholly independent. "}, "run_times": ["melt and quench of 2 cells with the learned potential PET-MAD, 64 runs (165 atoms): 1,990 to 5,839 s each on 4 vCPUs (AMD EPYC, Intel Xeon).", "r²SCAN relaxation in our DFT code, 128 runs (165 atoms): 114 to 1,464 s each on 16 vCPUs (AMD EPYC, Intel Xeon).", "HSE06 single point in our DFT code, 4 runs (165 atoms): 517 to 882 s each on 16 vCPUs (AMD EPYC)."]}